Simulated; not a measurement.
{"formula": "MgAg2Ga8", "space_group": "C2/m", "property": "relaxed structure and formation energy", "method": {"name": "r²SCAN", "program": "dft", "known_error": "On alloys and other crystals with few anions or none in our tests, it missed measured formation enthalpies by 0.05 eV per atom and volumes by 1.5% on average. Its competing phases and elements may have used any of our builds. Put on one zero, their energies agreed within 0.13 meV per atom in nine of ten, but about one magnetic run in fifty ended in another state."}, "notes": ["The hull is built from a list of measured and predicted phases of these elements, in the same method. Most of those were relaxed by a learned potential and then loosely by DFT, which in a few left the potential's cell as it was.", "In our tests the cohesive energies of 22 transition metals missed by 0.4 eV per atom on average, and a compound carries its elements' errors in proportion.", "The states at the Fermi level are averaged over about 0.1 eV.", "A label such as Ga1 counts that element's sites, in the structure's order.", "The formation energy is relative to hcp Mg, fcc Ag and α-Ga.", "Our list of phases has no other structure of this formula, so none was compared."], "structure": {"cell": {"a": 11.251, "b": 8.346, "c": 4.66, "beta": 100.79}, "sites": [["Mg", "2a", 0, 0, 0], ["Ag", "4i", 0.1327, 0, 0.5711], ["Ga", "4i", 0.2536, 0, 0.1288], ["Ga", "4i", 0.3748, 0, 0.6832], ["Ga", "8j", 0.065, 0.2952, 0.7771]], "relaxed_in": "r²SCAN", "before_relaxation": {"source": "a calculated one from the Alexandria database", "space_group": "C2/m", "cell": {"a": 11.446, "b": 7.997, "c": 4.963, "beta": 101.21}, "sites": [["Mg", "2a", 0, 0, 0], ["Ag", "4i", 0.1295, 0, 0.5606], ["Ga", "4i", 0.2486, 0, 0.124], ["Ga", "4i", 0.3663, 0, 0.6799], ["Ga", "8j", 0.0595, 0.3039, 0.7752]]}}, "values": {"formation_energy_eV_per_atom": 0.075, "energy_above_hull_meV_per_atom": 122, "cohesive_energy_eV_per_atom": 2.67, "band_gap_eV": 0.0, "states_at_fermi_level_per_eV_per_atom": 0.31, "unenhanced_sommerfeld_coefficient_mJ_per_K2_per_mol_of_atoms": 0.74, "density_g_per_cm3": 6.16, "volume_Å3_per_atom": 19.54, "magnetic_order": "none", "dimensions_of_bonding": 3, "is_polar": false, "nearest_neighbours_Å": {"Ga–Ga": 2.63, "Ag–Ga": 2.67, "Mg–Ag": 2.71}, "neighbours": {"Mg": "4 Ag (2 at 2.71 and 2 at 2.80 Å) and 6 Ga (2 at 2.80 and 4 at 2.82 Å)", "Ag": "5 Ga at 2.67 to 2.80 Å, 2 Mg at 2.71 and 2.80 Å and 1 Ag at 2.93 Å", "Ga1": "4 Ga (2 at 2.63 and 2 at 2.69 Å), 2 Ag at 2.67 and 2.70 Å and 1 Mg at 2.80 Å", "Ga2": "1 Ag at 2.68 Å and 8 Ga at 2.69 to 3.01 Å", "Ga3": "6 Ga at 2.63 to 3.01 Å, 1 Ag at 2.80 Å and 1 Mg at 2.82 Å"}, "lowest_mixture_of_other_formulas": [{"formula": "Ga", "share_of_atoms": 0.439}, {"formula": "Mg2Ga5", "space_group": "I4/mmm", "share_of_atoms": 0.318, "formation_energy_eV_per_atom": -0.137, "structure_is_from": "the Materials Project"}, {"formula": "Ag3Ga", "space_group": "R3", "share_of_atoms": 0.242, "formation_energy_eV_per_atom": -0.014, "structure_is_by_analogy": true}], "energy_above_that_mixture_meV_per_atom": 122}, "notes_on_the_results": {"notes": ["DFT reaches this structure both by itself and after a learned potential has taken the relaxation's first steps. No distortion of lower symmetry was looked for, except any that an order of spins or orbitals brings, so the crystal may be unstable against one.", "No moments survive from a start with parallel spins."]}, "run_times": {"relaxation_and_ground_state": ["The learned potential PET-MAD, first guess at the structure, which DFT may not use (11 atoms): 13 s on 4 vCPUs (AMD EPYC).", "r²SCAN single point, 3 runs (11 atoms): from 21 s (175 k-points, light settings) to 25 s (45 k-points, spin-polarised) on 4 vCPUs (Intel Xeon), summing to 70 s.", "r²SCAN single point, 2 runs (11 atoms): 5 s (175 k-points, spin-polarised, light settings) and 10 s (432 k-points) on 16 vCPUs (AMD EPYC).", "r²SCAN relaxation, 4 runs (11 atoms): from 7 s (75 k-points, 5 steps) to 18 s (432 k-points, 5 steps) on 16 vCPUs, summing to 48 s.", "r²SCAN single point with band energies (11 atoms, 243 k-points, bands at 300 k-points): 13 s on 16 vCPUs (AMD EPYC).", "Together these used 26 vCPU-minutes."]}}